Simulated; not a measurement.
{"material": "amorphous SiO₂/largely crystalline HfO₂ with an oxide layer of 75% Sc and 25% La", "family": "dipole layers between amorphous silica and largely crystalline hafnia", "design": {"dopant": "La", "codopant": "Sc", "share": 75}, "added_cations_1e14_per_cm2": {"La": 1.81, "Sc": 5.44}, "method": "Learned potentials made this structure. NEP89 quenched the two films, and PET-MAD relaxed them, and then, with every mass set to 25 u, melted the middle of the stack at 5000 K, held it at 3200 K for 4.5 ps, cooled it to 1400 K in 9 ps and then to 100 K, and relaxed it. r²SCAN at 500 eV (PAW, Γ point, dipole correction) then relaxed it for up to 12 steps, towards 0.12 eV/Å. Atoms tagged 0 stayed where the potentials put them, and those tagged 2 moved as one body. The undoped stacks' and crystalline oxides' values were calculated beforehand in the DFT code, with the same PAW files. A threshold shift is the vacuum step of a blank, which is the same stack with a layer of HfO₂, less this stack's.", "check_against_measurements": "This method missed its check: for six elements, differences between mean shifts were 0.32 V off, where 0.25 was allowed and predicting no change gives 0.44. That supports a large change's direction, and not its size. The other quantities are unchecked. Measured with Sc alone, in other stacks: −0.05 V for a whole film of its oxide, with fixed charge taken out (Adachi et al., ECS Transactions 11(4), 157, 2007).", "limits": "There is no silicon channel, gate metal or fixed charge, and the layer was put at the interface by hand. The potentials have no explicit long-range electrostatics. PET-MAD's energies favour large dipoles more than r²SCAN's do, so it probably exaggerates differences between layers. The slab's free faces can set its gap. The melt's height is fixed by an assumed volume for each oxide, which the added thickness mostly repeats.", "note": "This is one small glass. Its step scatters from glass to glass by 0.6 to 1.2 V, depending on the layer, so only the mean of many is a prediction. A state's shares are as the DFT code divides it among the atoms, and another division would give other shares.", "zero_of_the_shifts": "The blank only adds HfO₂ to HfO₂, which should shift nothing, yet its vacuum step lies 0.26 ± 0.05 V from that of the stack with no layer, for an unknown cause. So the zero of these shifts is unsure by about that much, and those from the blank were mostly more negative than the measured ones.", "threshold_shift_of_all_cells_V": {"mean": -0.344, "standard_error": 0.061, "cells": 128, "mean_from_the_stack_with_no_layer": -0.079}, "r2SCAN": {"vacuum_step_hafnia_less_silica_eV": -0.103, "slab_gap_eV": 4.1, "highest_filled_state_shares": {"O": 0.95, "Si": 0.0, "Hf": 0.05, "Sc": 0.0, "La": 0.0}, "lowest_empty_state_shares": {"O": 0.48, "Si": 0.06, "Hf": 0.07, "Sc": 0.29, "La": 0.1}, "threshold_shift_V": -0.913, "largest_force_left_eV_per_angstrom": 0.571, "dopants": {"La": {"effective_coordination_number": 5.16, "oxygen_bond_angstrom": 2.432, "share_of_its_oxygens_on_Si": 0.42, "share_of_its_oxygens_on_Hf": 0.67}, "Sc": {"effective_coordination_number": 4.76, "oxygen_bond_angstrom": 2.048, "share_of_its_oxygens_on_Si": 0.32, "share_of_its_oxygens_on_Hf": 0.68}}, "Si_O_Si_bridges": 44, "oxygens_on_one_Si": 8, "O_O_bonds": 0}, "structure_from_the_learned_potentials": {"cell_angstrom": [10.5, 10.5, 29.0], "elements": "O Si O O O Si Si Si Si O O Si O O O O Si O O O O O O Si O Si O O O O O Si O O O O Si O O Si O O Si O Si Si O O O Si Si Si Si O Si Si O Si O O O Si Si O O O O O O O O O O Hf O O O Hf Hf Hf O O O Hf O O O O Hf Hf Hf Hf O Hf Hf O O O O O Hf Hf O O O Hf Hf Hf O O O O O O O Hf O O O O O O O Hf O O Hf Hf Hf O O Hf O O O O Hf O O O O O O Hf Sc O Sc Sc O O Sc Sc O O Sc O La O O O O O La O", "tags": "10011101111111000001100011010111011110101011100001010001110100000111000122221112212121111111212211222121222122221112111221121212211122112211221211111111111111111111", "positions_angstrom": [[4.511, 9.609, 12.037], [4.524, 10.298, 5.891], [1.972, 4.996, 6.437], [3.331, 0.054, 9.886], [2.74, 3.513, 10.981], [1.249, 1.889, 15.006], [3.104, 3.962, 7.008], [2.076, 6.3, 12.148], [5.768, 8.947, 11.256], [0.884, 8.594, 10.19], [8.699, 6.462, 12.883], [0.806, 8.958, 11.758], [3.635, 1.49, 12.186], [7.438, 2.867, 10.382], [4.598, 0.019, 7.529], [3.506, 0.895, 5.228], [0.924, 6.164, 6.903], [7.426, 4.479, 6.285], [9.435, 8.549, 8.601], [1.538, 2.496, 13.415], [5.838, 7.425, 11.759], [1.912, 10.171, 6.833], [0.801, 6.593, 8.472], [9.848, 1.529, 6.236], [1.266, 7.644, 12.567], [8.768, 5.711, 11.502], [3.828, 8.836, 5.667], [8.935, 1.34, 12.027], [4.62, 3.964, 6.34], [2.123, 2.728, 16.11], [1.249, 5.029, 12.623], [10.426, 7.542, 9.417], [3.237, 8.404, 8.186], [7.138, 2.693, 13.071], [4.734, 5.174, 10.785], [3.78, 3.646, 13.59], [3.321, 0.073, 11.517], [7.57, 10.186, 7.485], [9.175, 4.076, 11.97], [2.565, 8.672, 6.712], [9.776, 9.417, 12.105], [9.697, 3.078, 6.642], [8.131, 2.738, 11.851], [3.572, 6.416, 12.834], [5.049, 6.054, 12.154], [2.15, 1.126, 6.111], [9.974, 0.565, 7.549], [9.91, 5.659, 6.519], [6.497, 2.114, 6.872], [3.287, 4.801, 10.104], [7.138, 0.727, 6.301], [8.636, 10.368, 11.424], [8.919, 4.444, 6.99], [8.658, 4.427, 8.609], [4.135, 9.626, 8.814], [7.332, 4.248, 9.524], [5.427, 9.053, 9.656], [2.882, 2.889, 12.495], [6.092, 4.233, 8.487], [1.854, 10.145, 12.053], [2.488, 2.455, 7.007], [8.942, 10.105, 8.367], [6.124, 3.7, 6.943], [1.508, 7.546, 6.229], [8.492, 1.073, 5.456], [7.419, 5.438, 10.624], [8.776, 0.158, 9.851], [9.733, 6.541, 10.494], [3.309, 4.565, 8.473], [6.03, 0.002, 5.355], [0.724, 1.404, 5.379], [2.366, 6.082, 10.546], [3.526, 2.884, 21.954], [5.276, 4.001, 22.235], [0.029, 5.411, 21.753], [5.269, 5.372, 23.704], [3.939, 8.147, 17.238], [7.033, 0.353, 19.561], [6.705, 5.952, 19.681], [7.028, 1.418, 23.345], [7.026, 0.162, 21.763], [2.233, 4.989, 17.688], [1.774, 0.122, 23.717], [8.792, 2.955, 18.565], [7.023, 8.135, 21.946], [4.888, 6.892, 19.781], [10.366, 6.989, 18.164], [10.23, 4.389, 17.931], [3.458, 5.313, 19.435], [3.528, 8.411, 19.244], [10.461, 5.639, 19.67], [3.506, 0.958, 19.814], [3.514, 5.412, 21.753], [1.524, 3.082, 18.158], [8.779, 4.0, 22.238], [8.772, 5.375, 23.705], [1.647, 4.274, 20.046], [5.328, 4.281, 20.083], [8.781, 0.122, 23.715], [5.276, 0.123, 23.718], [5.273, 9.253, 22.245], [5.545, 3.16, 18.245], [3.523, 0.16, 21.761], [10.377, 1.79, 17.901], [0.028, 2.885, 21.956], [3.519, 6.663, 23.339], [1.776, 4.002, 22.242], [0.047, 0.288, 19.574], [0.027, 0.163, 21.757], [0.022, 8.137, 21.949], [5.28, 2.565, 23.764], [1.768, 7.815, 23.768], [8.787, 1.427, 19.892], [9.06, 4.116, 20.168], [4.784, 5.167, 17.759], [3.527, 1.416, 23.345], [7.022, 7.1, 17.927], [7.164, 1.883, 17.942], [3.545, 2.776, 18.529], [1.778, 2.565, 23.772], [5.274, 7.813, 23.767], [10.166, 9.649, 17.962], [8.624, 6.66, 19.971], [7.021, 6.666, 23.334], [0.917, 5.18, 15.179], [7.018, 5.411, 21.749], [6.029, 8.763, 16.505], [8.774, 9.253, 22.241], [0.028, 1.414, 23.345], [1.901, 9.564, 20.127], [7.24, 9.671, 17.926], [10.177, 6.044, 16.42], [7.03, 2.886, 21.951], [8.769, 7.815, 23.766], [2.241, 6.886, 19.592], [5.436, 1.638, 19.727], [1.772, 9.253, 22.242], [3.521, 8.136, 21.954], [5.649, 3.672, 16.008], [10.184, 2.329, 14.985], [1.772, 5.373, 23.715], [8.777, 2.566, 23.772], [8.742, 9.466, 20.153], [0.022, 6.667, 23.338], [8.744, 8.194, 18.615], [7.253, 4.443, 18.304], [3.126, 9.865, 16.323], [8.019, 7.308, 14.54], [7.173, 9.688, 11.657], [8.425, 5.474, 15.656], [5.726, 3.517, 14.027], [6.6, 5.523, 16.611], [1.459, 0.303, 15.282], [5.082, 9.594, 20.07], [0.009, 4.081, 13.763], [1.594, 1.662, 19.733], [3.295, 4.998, 15.767], [3.283, 10.427, 18.171], [4.86, 10.136, 15.695], [7.55, 9.202, 15.193], [6.105, 7.035, 15.416], [5.926, 5.297, 13.25], [9.463, 10.297, 15.949], [9.746, 7.808, 15.567]]}, "structure_after_r2SCAN": {"cell_angstrom": [10.5, 10.5, 29.0], "elements": "O Si O O O Si Si Si Si O O Si O O O O Si O O O O O O Si O Si O O O O O Si O O O O Si O O Si O O Si O Si Si O O O Si Si Si Si O Si Si O Si O O O Si Si O O O O O O O O O O Hf O O O Hf Hf Hf O O O Hf O O O O Hf Hf Hf Hf O Hf Hf O O O O O Hf Hf O O O Hf Hf Hf O O O O O O O Hf O O O O O O O Hf O O Hf Hf Hf O O Hf O O O O Hf O O O O O O Hf Sc O Sc Sc O O Sc Sc O O Sc O La O O O O O La O", "tags": "10011101111111000001100011010111011110101011100001010001110100000111000122221112212121111111212211222121222122221112111221121212211122112211221211111111111111111111", "positions_angstrom": [[4.525, 9.709, 12.021], [4.524, 10.298, 5.891], [1.972, 4.996, 6.437], [3.327, 0.074, 9.846], [2.655, 3.611, 10.887], [0.988, 2.58, 14.705], [3.104, 3.962, 7.008], [2.016, 6.408, 12.108], [5.757, 9.004, 11.249], [0.91, 8.689, 10.139], [8.728, 6.48, 12.86], [0.822, 9.101, 11.7], [3.714, 1.628, 12.03], [7.304, 2.995, 10.512], [4.598, 0.019, 7.529], [3.506, 0.895, 5.228], [0.924, 6.164, 6.903], [7.426, 4.479, 6.285], [9.435, 8.549, 8.601], [1.509, 2.541, 13.15], [5.828, 7.493, 11.768], [1.912, 10.171, 6.833], [0.801, 6.593, 8.472], [9.848, 1.529, 6.236], [1.258, 7.789, 12.514], [8.707, 5.817, 11.402], [3.828, 8.836, 5.667], [8.802, 1.434, 12.047], [4.62, 3.964, 6.34], [1.766, 3.526, 15.804], [1.168, 5.194, 12.675], [10.469, 7.595, 9.404], [3.237, 8.404, 8.186], [7.241, 2.948, 13.29], [4.686, 5.276, 10.781], [3.716, 3.796, 13.448], [3.349, 0.181, 11.473], [7.57, 10.186, 7.485], [9.127, 4.218, 11.822], [2.565, 8.672, 6.712], [9.784, 9.545, 12.039], [9.697, 3.078, 6.642], [8.086, 2.899, 11.954], [3.515, 6.549, 12.809], [4.999, 6.139, 12.158], [2.15, 1.126, 6.111], [9.974, 0.565, 7.549], [9.91, 5.659, 6.519], [6.497, 2.114, 6.872], [3.252, 4.886, 10.08], [7.138, 0.727, 6.301], [8.606, 10.474, 11.396], [8.919, 4.444, 6.99], [8.658, 4.427, 8.609], [4.135, 9.626, 8.814], [7.314, 4.299, 9.531], [5.435, 9.077, 9.648], [2.846, 2.97, 12.379], [6.092, 4.233, 8.487], [1.876, 10.277, 12.013], [2.488, 2.455, 7.007], [8.942, 10.105, 8.367], [6.124, 3.7, 6.943], [1.508, 7.546, 6.229], [8.492, 1.073, 5.456], [7.371, 5.608, 10.506], [8.737, 0.224, 9.822], [9.735, 6.654, 10.484], [3.309, 4.565, 8.473], [6.03, 0.002, 5.355], [0.724, 1.404, 5.379], [2.328, 6.175, 10.518], [3.057, 3.972, 21.652], [4.807, 5.088, 21.933], [-0.44, 6.499, 21.451], [4.8, 6.459, 23.402], [3.725, 9.229, 16.898], [6.545, 1.348, 19.26], [6.254, 6.952, 19.351], [6.56, 2.506, 23.042], [6.557, 1.249, 21.461], [1.769, 5.992, 17.283], [1.306, 1.209, 23.414], [8.324, 3.935, 18.293], [6.554, 9.223, 21.644], [4.488, 7.928, 19.403], [9.938, 8.031, 17.961], [9.786, 5.381, 17.677], [3.002, 6.373, 19.033], [3.191, 9.486, 18.904], [9.928, 6.638, 19.409], [2.999, 2.027, 19.525], [3.045, 6.499, 21.451], [1.045, 4.106, 17.839], [8.31, 5.087, 21.936], [8.304, 6.462, 23.403], [1.188, 5.375, 19.714], [4.848, 5.349, 19.769], [8.312, 1.21, 23.413], [4.807, 1.21, 23.416], [4.804, 10.34, 21.943], [5.093, 4.144, 18.004], [3.054, 1.248, 21.459], [9.9, 2.791, 17.572], [-0.441, 3.972, 21.654], [3.05, 7.75, 23.037], [1.307, 5.09, 21.94], [-0.421, 1.316, 19.266], [-0.441, 1.25, 21.455], [-0.447, 9.224, 21.646], [4.811, 3.652, 23.462], [1.299, 8.903, 23.466], [8.333, 2.462, 19.624], [8.543, 5.165, 19.872], [4.352, 6.14, 17.344], [3.058, 2.503, 23.042], [6.59, 8.044, 17.528], [6.708, 2.84, 17.695], [3.068, 3.837, 18.242], [1.31, 3.652, 23.47], [4.805, 8.9, 23.464], [9.681, 10.64, 17.685], [8.121, 7.713, 19.681], [6.552, 7.753, 23.032], [0.621, 6.082, 14.968], [6.55, 6.498, 21.447], [5.749, 9.644, 16.102], [8.305, 10.34, 21.939], [-0.441, 2.501, 23.043], [1.487, 10.673, 19.799], [6.759, 10.624, 17.614], [10.002, 7.061, 16.239], [6.561, 3.973, 21.649], [8.3, 8.902, 23.463], [1.9, 7.992, 19.132], [4.956, 2.663, 19.474], [1.303, 10.34, 21.94], [3.052, 9.223, 21.652], [5.301, 4.407, 15.858], [9.952, 3.124, 14.594], [1.304, 6.46, 23.413], [8.308, 3.653, 23.469], [8.265, 10.514, 19.846], [-0.447, 7.754, 23.036], [8.259, 9.213, 18.327], [6.8, 5.414, 18.012], [2.927, 10.882, 16.026], [7.887, 8.084, 14.237], [7.198, 9.68, 11.663], [8.217, 6.452, 15.523], [5.582, 3.623, 14.086], [6.247, 6.415, 16.241], [1.08, 1.038, 15.225], [4.701, 10.629, 19.799], [-0.509, 5.038, 13.758], [1.094, 2.742, 19.423], [2.977, 5.601, 15.361], [2.953, 11.475, 17.868], [4.671, 11.151, 15.296], [7.356, 9.987, 14.877], [5.886, 7.885, 14.965], [5.866, 5.402, 13.262], [9.148, 11.229, 15.618], [9.59, 8.681, 15.15]]}, "run_times": ["melt and quench of 2 cells with the learned potential PET-MAD, 64 runs (164 atoms): 1,986 to 5,424 s each on 4 vCPUs (AMD EPYC, Intel Xeon).", "r²SCAN relaxation, 128 runs (164 atoms): 110 to 802 s each on 16 vCPUs (AMD EPYC, Intel Xeon).", "HSE06 single point, 4 runs (164 atoms): 373 to 626 s each on 16 vCPUs (AMD EPYC, Intel Xeon)."]}